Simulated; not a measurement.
{"formula": "BaCaPCl", "space_group": "R3m", "property": "electric field gradients and quadrupole couplings", "method": {"name": "r²SCAN+rVV10", "program": "dft", "known_error": "In our tests on 74 crystals, 83 quadrupole couplings of various elements lay typically 10% from the measured ones, and within 25% four times in five, though small ones can be far off."}, "notes": ["The gradients are for atoms at rest. Vzz is the tensor's principal value of largest size. A coupling is the size of eQVzz/h, for the isotope's tabulated quadrupole moment Q (Stone, IAEA, INDC(NDS)-0833, 2021).", "The remaining notes are on the crystal's structure and ground state.", "The gap in r²SCAN+rVV10 is typically 20 to 30% too narrow, by our tests."], "values": {"sites": {"Ba": {"Vzz_1e21_V_per_m2": 0.9, "asymmetry": 0.0, "isotope": "137Ba", "quadrupole_coupling_size_MHz": 5.14, "highest_NQR_line_MHz": 2.57}, "Ca": {"Vzz_1e21_V_per_m2": 2.62, "asymmetry": 0.0, "isotope": "43Ca", "quadrupole_coupling_size_MHz": 2.58, "highest_NQR_line_MHz": 0.554}, "P": {"Vzz_1e21_V_per_m2": 1.4, "asymmetry": 0.0}, "Cl": {"Vzz_1e21_V_per_m2": -1.88, "asymmetry": 0.0, "Vzz_axis": "along c", "isotope": "35Cl", "quadrupole_coupling_size_MHz": 3.72, "highest_NQR_line_MHz": 1.86}}}, "structure": {"cell": {"a": 4.395, "c": 21.377}, "sites": [["Ba", "3a", 0, 0, 0], ["Ca", "3a", 0, 0, 0.48], ["P", "3a", 0, 0, 0.7502], ["Cl", "3a", 0, 0, 0.2335]], "relaxed_in": "r²SCAN+rVV10", "starting_structure": "a calculated one from the Alexandria database"}, "ground_state": {"method": "r²SCAN+rVV10", "program": "dft", "energy_above_hull_meV_per_atom": 44, "magnetic_order": "none"}, "notes_on_the_results": {"notes": ["By Löwdin's projections, Cl's p orbital along the axis of Vzz holds 1.84 electrons, and the two across it 1.84 each on average. These counts move charge from anions to cations, so they compare only between sites with like neighbours, and to about 0.03 electron. In our tests an imbalance of under 0.2 electron followed the gradient poorly."]}, "run_times": {"this_property": ["r²SCAN+rVV10 single point with electric field gradients (4 atoms, 392 k-points): 15 s on 4 vCPUs (Intel Xeon).", "r²SCAN+rVV10 single point (4 atoms, 392 k-points): 16 s on 4 vCPUs (Intel Xeon).", "Together these used 2.1 vCPU-minutes."]}}